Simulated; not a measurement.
{"formula": "Nb3S4", "space_group": "P6_3/m", "property": "core-level shift in X-ray photoemission", "of": {"line": "S 2p", "reference": "2H-TaS₂, in space group 194"}, "method": {"name": "r²SCAN without spin–orbit coupling, with a core electron lifted to the Fermi level on one atom in a supercell of 42 atoms, and the valence electrons relaxed (ΔSCF). Our own script subtracts the reference crystal's result", "program": "VASP 6.6.1", "known_error": "In our tests on 43 lines of metals it missed the measured shifts by 0.3 eV on average, and Pd's and Pt's in intermetallics were about 0.6 too high."}, "notes": ["The sites of S are numbered as the structure lists them, and a value without a site is the mean over its atoms.", "A positive shift is a higher binding energy than the reference's. The initial-state part is from the level's depth in the ground state, and the screening part is positive where the hole is screened less well than in the reference. Satellites, vibrations and surfaces are left out.", "The level's depth is from the crystal's own cell, and the screening part from two runs of the supercell with the same settings, with the hole and without. There the hole's atom is a species of its own, and the others may have softer PAW files.", "The reference was calculated at its measured structure."], "values": {"binding_energy_from_the_fermi_level_eV": 161.86, "binding_energy_shift_eV": 1.05, "initial_state_part_eV": 0.99, "screening_part_eV": 0.06, "binding_energy_from_the_fermi_level_by_site_eV": {"S1": 162.46, "S2": 161.66}, "binding_energy_shift_by_site_eV": {"S1": 1.65, "S2": 0.85}, "initial_state_part_by_site_eV": {"S1": 1.57, "S2": 0.79}, "screening_part_by_site_eV": {"S1": 0.08, "S2": 0.06}, "counted_from": "the Fermi level", "reference_counted_from": "the Fermi level"}, "structure": {"cell": {"a": 9.647, "c": 3.385}, "sites": [["Nb", "6h", 0.4851, 0.1117, 0.25], ["S", "2c", "1/3", "2/3", 0.25], ["S", "6h", 0.3461, 0.2881, 0.25]], "relaxed_in": "r²SCAN", "starting_structure": "a calculated one from the Materials Project"}, "ground_state": {"method": "r²SCAN", "program": "our DFT code", "energy_above_hull_meV_per_atom": 0, "magnetic_order": "none"}, "run_times": {"this_property": ["VASP, r²SCAN ground state with its core levels, 2 runs: 26 s (6 atoms, 900 k-points) and 2.5 min (14 atoms, 375 k-points) on 16 vCPUs.", "VASP, r²SCAN ΔSCF core-level binding energy from a ground state and a core-hole run, 3 runs (48 k-points): from 6.8 min (42 atoms) to 13 min (54 atoms) on 16 vCPUs (Intel Xeon), summing to 32 min.", "Together these used 9.5 vCPU-hours.", "Its runs, timed or not, include those on its reference."]}}